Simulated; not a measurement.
{"title": "Selective deposition: binding and first reactions of HfCp(NMe₂)₃ [(cyclopentadienyl)tris(dimethylamido)hafnium] on bare cubic TaN(100), distorted", "notation": "A star marks what is bound to the surface. Cp is cyclopentadienyl and NMe₂ is dimethylamido.", "series": [{"series": "Selective deposition: HfCp(NMe₂)₃ [(cyclopentadienyl)tris(dimethylamido)hafnium] on each surface", "what_changes": "the surface"}, {"series": "Selective deposition: each precursor on bare cubic TaN(100), distorted", "what_changes": "the precursor"}], "method": {"slab": "The slab was cut from the bulk crystal, with 3 atomic layers. The lowest is held at the bulk's places. The best arrangements from annealing with the learned potential PET-MAD-S were at most 0.01 eV lower in DFT. For this record DFT relaxed all but the 32 held atoms of the slab's 96 (Ta₄₈N₄₈), in a periodic cell of 12.41 by 12.41 Å at 90° (1.54 nm²) that is 27.5 Å high.", "dft": "Plane-wave PAW DFT, with a cutoff of 510 eV (around which the plane waves fade out), a 3×3 mesh of k-points centred on Γ, Gaussian smearing of 0.2 eV and a dipole correction. Each gas is one molecule in a box, at the same cutoff. Structures were converged on r²SCAN+rVV10's own forces, to 0.03 eV/Å unless a doubt says otherwise, by our optimiser, in which a learned potential only chooses the next point. Each energy is then a single point with a search for lower electronic states, magnetic ones included. The values in optB88-vdW, rev-vdW-DF2 and RPBE are such single points on r²SCAN+rVV10's structures, and not those methods' own minima or saddles. RPBE has no dispersion term, so can put a state that dispersion binds, as it does a large adsorbed molecule, far too high.", "search_for_poses": "Poses of the whole molecule were proposed by the learned potential PET-MAD-S 1.6.0 and another learned potential, from 240 starts and by brief heating. DFT relaxed 6 of the lowest. The bound state is the lowest that stayed whole, of those and of the reactions' own starts, and a lower one may exist.", "search_for_reactions": "The sorts of reaction were chosen by rule, from the molecule's groups and the face's sites. Each was searched with the potential PET-MAD (PET-MAD-S 1.6, learned from r²SCAN without spin), with D3(BJ) added, from many docked starts at a few sites of each kind and from the lowest poses, by climbing from half-made bonds and by driving them. It would flatten this face, so its forces on the face's atoms were shifted to vanish at DFT's structure. DFT followed the likeliest paths of the likeliest sorts, going by their tops and by how firmly their products are held. A product is its own path's, and a lower one may lie at another site. A saddle has a negative curvature in DFT, and was followed down on both sides. No barrier was searched for between the gas, the bound state and a path's own start. A lower path, or another reaction altogether, may exist.", "warnings": "The optimiser's points go through the program's interface for dynamics, which can warn of a trajectory's energy whenever the search jumps to an unrelated structure. A real change of electronic state at a given structure shows against its single point, and is then listed as a doubt.", "states": "All of these are r²SCAN+rVV10's, unless a key names another method. An atom's number is its place in the cell, and a bonded neighbour is any atom within about 1.3 times the sum of the covalent radii, which at a saddle can be a mere contact. Energies count from the surface before the step, with any arriving gas far away. An imaginary wavenumber is from DFT's curvature along a direction that the optimiser's model gave, so its size is a lower limit. Atoms' moments are Hirshfeld's. Where a molecule has no bound empty level, its LUMO is a state of its box. A d band's centre is taken from 10 eV below the Fermi level to 5 eV above. The dipole is the whole cell's, and is positive where its positive end is on top. Lists of vibrations hold the other atoms still, and so can give a smaller imaginary one. Positions are those of the molecule and the atoms that hold it, with the vacuum along +z."}, "known_errors": ["This method's transition states missed our check against measurements: r²SCAN+rVV10 put 18 of 19, mostly of small molecules on silicon and metals, lower against the gas than experiments do, and was off by 0.38 eV on average (76% of their mean size, or 3.7 decades in a rate at 250 °C), and rev-vdW-DF2 by 0.30 eV (59%). A second check judged r²SCAN+rVV10's mean errors by pass marks that we fixed beforehand. Its measurements are mostly of small molecules, and its desorptions mostly of weakly bound ones, near 200 K. The 55 free-energy barriers to desorption from metals were 22% off, mostly too high, which passes, but is no better than guessing one value for all (rev-vdW-DF2 was 30% off, mostly too low, and misses). Without Au and Ag r²SCAN+rVV10's error is 32%, which would miss. The 31 on bare oxides and graphite were 18% off, which passes (rev-vdW-DF2 was 29% off, and misses). The 20 prefactors of desorption were 1.5 decades off, mostly too high, which only just passes, but is no better than guessing one value for all. The 16 free-energy barriers to a first reaction on metals were 26% off, mostly too low, which misses (rev-vdW-DF2 was 26% off, mostly too low, and misses). The 14 free-energy barriers to a layer's decomposition on metals were 51% off, mostly too high, which misses, and is no better than guessing one value for all (rev-vdW-DF2 was 50% off, and misses). The worst was four times too high, in a perfect layer that left its fragments no free site, and 3 more layers gave no value. The 10 chances that a precursor reacts at a collision were 4.2 decades off, too high in 8, which misses, and is no better than guessing one value for all (rev-vdW-DF2 was 4.0 decades off, too high in 8, and misses). About half of those references are our estimates from the dose that saturates a face, whereas the calculation is for its best site. The 12 chances that H₂ or CH₄ reacts at a collision with a metal were 1.6 decades off, too high in 12, which passes (rev-vdW-DF2 was 1.0 decades off, too high in 10, and passes). The 43 full layers' densities were 27% off, which misses. On metals the outcome was right for 42 of 43 molecules that react on heating, and 18 of 27 that leave whole, which misses. Another 5 of its slowest cases hadn't ended. No rate was checked for a precursor of Mo, Ru or Hf, on a native oxide, or for any precursor on a layer.", "In r²SCAN+rVV10, 39 bound states moved by 0.02 eV on average (1% of the binding), and by 0.2 eV at most. The tops of 34 fastest reactions moved by 0.11 eV (11% of the barrier): four were lower by 0.1 to 0.5 eV, and three were higher, the worst by 0.8 and 1.2 eV. Once a slower reaction's top fell by 0.5 eV, which made it the fastest. Both searches share their potentials and their rules for sites, so they can miss the same path.", "Outside the rates, energies are electronic ones, extrapolated to no smearing, with no zero-point, thermal or entropy terms and no spin–orbit coupling. They hold for this slab and coverage, and the slab's size wasn't varied for this case.", "The face is one ideal slab, without steps, defects or impurities other than any that its description names, and it carries one such molecule in each cell.", "These are calculated steps on ideal slabs, and no forecast of whether or where a film grows, even where the methods agree. A rule that we built on such steps called 22 of 50 published cases of selective deposition rightly (44%), where always saying “no selectivity” gets 25.", "The TaN(100) slab isn't in its lowest form. The values here count from the slab as it was prepared, unless they say otherwise. We didn't test whether a state has taken a lower form.", "Our TaN(100) has only three planes, which may be too few. "], "doubts": ["Real cubic TaN has vacancies. This perfect, thin slab distorts, which lifts one top N in four and lowers the energy by about 0.17 eV for each top Ta. That pattern is this cell's, not a measured one, and an adsorbate can change it.", "Some of these results are doubtful; see the notes after them."], "binding": {"value": {"quantity": "adsorption energy, which is negative where it binds. With its sign turned it's the barrier to desorption, if none lies in the way of adsorption", "eV": {"r²SCAN+rVV10": -3.82, "optB88-vdW": -3.21, "rev-vdW-DF2": -2.84, "RPBE": 0.36}, "agreement": "The slab's 3 methods with dispersion agree on the sign, and span 0.98 eV, or 26% of r²SCAN+rVV10's value. RPBE, without dispersion, has the opposite sign to r²SCAN+rVV10."}, "relaxed_poses_above_the_lowest_in_r²SCAN+rVV10_eV": "0.00, 0.01, 0.20, 0.28, 0.65, 0.65. These are the relaxations' own energies, before any search for a lower magnetic state.", "held_by": "1 bond between its Hf and the face's N and 3 bonds between its N and the face's Ta", "shortest_distances_Å": {"its Hf to the face's N": 2.05, "its N to the face's Ta": 2.21}, "its_most_stretched_bond": "Hf–N, by 18%", "states": {"the surface alone": {"bonded_neighbours_Å": {"Ta65": "N49 2.13, N81 2.15, N84 2.21, N93 2.26, N96 2.31", "N81": "Ta70 2.15, Ta69 2.15, Ta65 2.15, Ta66 2.15, Ta38 2.69"}, "bader_charges_e": {"Ta65": 1.81, "N81": -1.67}, "moments_muB": {"cell": 0.12, "Ta65": 0.01, "N81": 0.0}, "work_function_eV": 3.34, "d_band_centres_from_the_fermi_level_eV": {"Ta65": -0.02}, "dipole_e_Å": 0.33}, "the free molecule": {"bonded_neighbours_Å": {"Hf97": "N127 2.04, N109 2.04, N118 2.05, C101 2.51, C100 2.53, C102 2.54, C98 2.56, C99 2.56", "N127": "C126 1.45, C128 1.45, Hf97 2.04"}, "bader_charges_e": {"Hf97": 2.35, "N127": -1.25}, "homo_lumo_gap_eV": {"r²SCAN+rVV10": 3.83}}, "the bound molecule": {"bonded_neighbours_Å": {"Ta65": "N127 2.21, N84 2.22, N93 2.34, N49 2.36, N81 2.38, N96 2.49", "N81": "Ta66 1.91, Ta65 2.38, Ta70 2.41, Hf97 2.05", "Hf97": "N81 2.05, N109 2.22, N118 2.38, N127 2.40, C102 2.59, C101 2.63, C98 2.65, C99 2.69, C100 2.69", "N127": "C128 1.47, C126 1.47, Ta65 2.21, Hf97 2.40"}, "bader_charges_e": {"Ta65": 1.71, "N81": -1.55, "Hf97": 2.25, "N127": -1.24, "sum over the atoms from the gas": -0.31}, "moments_muB": {"cell": -0.3, "Ta65": 0.0, "N81": 0.0, "Hf97": 0.0, "N127": 0.0}, "work_function_eV": 2.89, "dipole_e_Å": 0.64}}, "vibrations": {"method": "r²SCAN+rVV10, harmonic, with imaginary wavenumbers written as negative", "moving_atoms": "C11H23HfN4", "zero_point_energy_less_the_reactants_eV": 0.14, "wavenumbers_per_cm": [3269, 3256, 3230, 3214, 3211, 3172, 3148, 3114, 3112, 3048, 3031, 3027, 3021, 3019, 3019, 3015, 3012, 2964, 2962, 2871, 2864, 2860, 2803, 1520, 1502, 1493, 1488, 1486, 1485, 1479, 1472, 1470, 1464, 1461, 1459, 1451, 1447, 1429, 1422, 1417, 1406, 1403, 1400, 1398, 1383, 1284, 1229, 1217, 1216, 1164, 1148, 1146, 1131, 1110, 1105, 1103, 1095, 1091, 1083, 1081, 1066, 1044, 1037, 1032, 1030, 1028, 918, 915, 912, 909, 904, 862, 861, 843, 812, 806, 781, 620, 615, 519, 512, 507, 490, 476, 457, 401, 378, 369, 339, 336, 331, 311, 306, 289, 283, 277, 263, 256, 253, 247, 238, 232, 218, 211, 191, 178, 164, 148, 145, 122, 116, 115, 99, 80, 70, 63, 49]}, "positions_Å": "N49 4.63 4.83 8.21; Ta65 4.92 4.83 10.56; Ta66 4.65 7.75 10.29; Ta69 7.78 4.68 10.39; Ta70 7.60 7.57 10.55; N81 5.60 6.83 11.67; N84 6.23 3.05 10.45; N93 3.05 6.22 10.32; N96 3.15 3.10 10.31; Hf97 6.64 5.78 13.09; C98 5.46 5.39 15.42; C99 6.60 4.58 15.49; C100 7.73 5.44 15.52; C101 7.27 6.76 15.45; C102 5.86 6.74 15.36; H103 4.44 5.03 15.45; H104 6.61 3.50 15.56; H105 8.76 5.13 15.63; H106 7.89 7.64 15.50; H107 5.20 7.60 15.32; C108 9.64 4.61 12.95; N109 8.25 4.33 12.59; C110 7.98 2.97 13.08; H111 9.80 4.52 14.03; H112 10.31 3.86 12.50; H113 9.94 5.60 12.64; H114 6.94 2.69 12.96; H115 8.61 2.24 12.53; H116 8.25 2.88 14.14; C117 7.11 8.95 13.24; N118 7.87 7.79 12.74; C119 9.25 8.01 13.16; H120 6.05 8.86 13.02; H121 7.24 9.07 14.32; H122 7.48 9.89 12.78; H123 9.40 7.78 14.23; H124 9.95 7.38 12.60; H125 9.55 9.05 13.00; C126 3.38 5.30 13.13; N127 4.59 4.58 12.73; C128 4.40 3.20 13.19; H129 2.49 4.93 12.59; H130 3.15 5.15 14.19; H131 3.47 6.37 12.93; H132 4.48 3.13 14.29; H133 5.15 2.52 12.76; H134 3.41 2.82 12.90"}, "notes_on_the_binding": ["In optB88-vdW the atoms' moments differ much from r²SCAN+rVV10's in the surface alone and the bound molecule.", "In rev-vdW-DF2 the atoms' moments differ much from r²SCAN+rVV10's in the surface alone and the bound molecule.", "In RPBE the atoms' moments differ much from r²SCAN+rVV10's in the surface alone and the bound molecule."], "reactions": [{"sort": "scission of its Hf–NMe₂ bond", "equation": "HfCp(NMe₂)₃ → Hf(C₅H₅)(NMe₂)₂* + NMe₂*", "reacting_bonds": {"where_the_path's_search_began": "with the molecule's Hf brought to an N atom bonded to five Ta, and its N to a Ta atom bonded to five N", "bonds_to_break": ["Hf97–N109"], "pairs_that_the_search_drew_together": ["Hf97–N81", "N109–Ta66"]}, "outcome": "One saddle was found on the path.", "doubts": ["Some of these results are doubtful; see the notes after them."], "values": [{"quantity": "barrier, from the bound molecule to the highest saddle", "eV": {"r²SCAN+rVV10": 0.59, "optB88-vdW": 0.53, "rev-vdW-DF2": 0.56, "RPBE": 0.4}, "agreement": "The slab's 3 methods with dispersion span 0.06 eV, or 10% of r²SCAN+rVV10's value."}, {"quantity": "energy of the highest saddle, from the reactants apart", "eV": {"r²SCAN+rVV10": -3.23, "optB88-vdW": -2.68, "rev-vdW-DF2": -2.28, "RPBE": 0.77}, "agreement": "The slab's 3 methods with dispersion agree on the sign, and span 0.95 eV, or 29% of r²SCAN+rVV10's value. RPBE, without dispersion, has the opposite sign to r²SCAN+rVV10."}, {"quantity": "reaction energy with all the products on the surface, from the reactants apart", "eV": {"r²SCAN+rVV10": -4.27, "optB88-vdW": -3.71, "rev-vdW-DF2": -3.33, "RPBE": -0.37}, "agreement": "The slab's 3 methods with dispersion agree on the sign, and span 0.94 eV, or 22% of r²SCAN+rVV10's value. RPBE, without dispersion, has the same sign as r²SCAN+rVV10."}], "notes": ["In optB88-vdW the atoms' moments differ much from r²SCAN+rVV10's in the surface before the step, the path's start, the saddle and the path's end.", "In rev-vdW-DF2 the atoms' moments differ much from r²SCAN+rVV10's in the surface before the step, the path's start, the saddle and the path's end.", "In RPBE the atoms' moments differ much from r²SCAN+rVV10's in the surface before the step, the path's start, the saddle and the path's end."], "states": [{"state": "the path's start", "is": "a minimum", "energy_eV": -3.78, "lengths_Å": {"Hf97–N109": 2.41, "Hf97–N81": 2.05, "N109–Ta66": 2.21}, "bonded_neighbours_Å": {"Ta66": "N109 2.21, N82 2.21, N93 2.34, N50 2.36, N81 2.39, N94 2.49", "N81": "Ta65 1.91, Ta66 2.39, Ta69 2.41, Hf97 2.05", "Hf97": "N81 2.05, N127 2.22, N118 2.39, N109 2.41, C100 2.59, C101 2.63, C99 2.65, C98 2.69, C102 2.69", "N109": "C108 1.47, C110 1.47, Ta66 2.21, Hf97 2.41"}, "bader_charges_e": {"Ta66": 1.72, "N81": -1.56, "Hf97": 2.25, "N109": -1.24, "sum over the atoms from the gas": -0.31}, "moments_muB": {"cell": -0.3, "Ta66": 0.0, "N81": 0.0, "Hf97": 0.0, "N109": 0.0}, "work_function_eV": 2.9, "dipole_e_Å": 0.63, "other_bonds_since_the_reactants": "Ta69–N118 and Ta70–N127 formed, and Ta38–N81 and Ta70–N81 parted"}, {"state": "the saddle", "is": "a saddle", "energy_eV": -3.24, "lengths_Å": {"Hf97–N109": 3.86, "Hf97–N81": 2.01, "N109–Ta66": 2.2}, "imaginary_wavenumber_per_cm": 150, "bonded_neighbours_Å": {"Ta66": "N109 2.20, N82 2.24, N93 2.30, N50 2.33, N81 2.38, N94 2.52", "N81": "Ta65 1.91, Ta66 2.38, Ta69 2.68, Hf97 2.01", "Hf97": "N81 2.01, N118 2.20, N127 2.22, C98 2.50, C99 2.55, C102 2.57, C100 2.62, C101 2.62", "N109": "C110 1.45, C108 1.46, Ta66 2.20"}, "bader_charges_e": {"Ta66": 1.81, "N81": -1.55, "Hf97": 2.13, "N109": -1.21, "sum over the atoms from the gas": -0.39}, "moments_muB": {"cell": 0.47, "Ta66": 0.03, "N81": 0.0, "Hf97": 0.0, "N109": 0.0}, "work_function_eV": 2.79, "dipole_e_Å": 0.73, "other_bonds_since_the_reactants": "Ta69–N118 and Ta70–N127 formed, and Ta38–N81, Ta69–N81 and Ta70–N81 parted"}, {"state": "the path's end", "is": "a minimum", "energy_eV": -4.27, "lengths_Å": {"Hf97–N109": 5.3, "Hf97–N81": 2.04, "N109–Ta66": 3.76}, "bonded_neighbours_Å": {"Ta66": "N81 2.00, N82 2.22, N50 2.30, N93 2.38, N94 2.40", "N81": "Ta65 1.98, Ta66 2.00, Hf97 2.04", "Hf97": "N81 2.04, N118 2.23, N127 2.25, C98 2.57, C102 2.58, C100 2.58, C101 2.58, C99 2.60", "N109": "C108 1.44, C110 1.44, Ta78 2.02"}, "bader_charges_e": {"Ta66": 1.69, "N81": -1.55, "Hf97": 2.08, "N109": -1.2, "sum over the atoms from the gas": -0.37}, "moments_muB": {"cell": 0.81, "Ta66": 0.0, "N81": 0.0, "Hf97": 0.0, "N109": 0.0}, "work_function_eV": 2.99, "dipole_e_Å": 0.56, "other_bonds_since_the_reactants": "Ta69–N118, Ta70–N127 and Ta78–N109 formed, and Ta38–N81, Ta69–N81 and Ta70–N81 parted"}], "vibrations_at_its_top": {"method": "r²SCAN+rVV10, harmonic, with imaginary wavenumbers written as negative", "moving_atoms": "C11H23HfN4Ta", "zero_point_energy_less_the_reactants_eV": 0.09, "wavenumbers_per_cm": [3266, 3250, 3243, 3230, 3205, 3118, 3112, 3091, 3078, 3052, 3013, 3012, 3009, 3003, 2999, 2982, 2958, 2954, 2952, 2894, 2876, 2839, 2777, 1515, 1508, 1493, 1490, 1484, 1479, 1475, 1474, 1469, 1466, 1462, 1455, 1444, 1438, 1437, 1423, 1416, 1413, 1401, 1396, 1391, 1388, 1284, 1235, 1225, 1222, 1157, 1149, 1145, 1137, 1135, 1113, 1107, 1094, 1093, 1084, 1080, 1075, 1052, 1040, 1039, 1034, 1031, 926, 922, 915, 912, 895, 861, 861, 839, 811, 797, 774, 625, 617, 516, 514, 503, 483, 475, 426, 377, 340, 323, 322, 311, 293, 289, 282, 276, 266, 260, 256, 252, 244, 243, 224, 222, 219, 213, 198, 171, 168, 146, 137, 134, 126, 122, 121, 110, 88, 75, 69, 60, 53, -148]}, "positions_Å": {"the saddle": "N50 4.64 7.59 8.34; Ta65 4.66 4.64 10.33; Ta66 4.78 7.55 10.67; Ta69 7.68 4.76 10.48; Ta70 7.76 7.71 10.45; N81 5.49 5.57 11.78; N82 6.16 9.30 10.43; N93 3.04 6.10 10.28; N94 3.14 9.40 10.20; Hf97 6.88 6.28 13.04; C98 5.62 7.19 15.01; C99 5.27 5.82 14.96; C100 6.40 5.06 15.31; C101 7.46 5.95 15.58; C102 6.98 7.27 15.42; H103 4.98 8.03 14.82; H104 4.31 5.41 14.69; H105 6.43 3.99 15.39; H106 8.46 5.68 15.90; H107 7.54 8.17 15.59; C108 2.72 6.84 13.18; N109 3.42 7.84 12.37; C110 3.31 9.13 13.03; H111 2.99 6.92 14.24; H112 1.63 6.97 13.14; H113 2.96 5.83 12.83; H114 4.02 9.86 12.62; H115 2.30 9.58 12.93; H116 3.51 9.06 14.10; C117 9.48 4.53 13.10; N118 8.07 4.47 12.68; C119 7.56 3.19 13.17; H120 9.98 5.40 12.66; H121 9.56 4.60 14.19; H122 10.01 3.63 12.78; H123 7.82 3.05 14.22; H124 6.48 3.12 13.04; H125 8.04 2.35 12.62; C126 9.45 8.09 13.14; N127 8.07 8.12 12.64; C128 7.49 9.38 13.09; H129 9.48 7.99 14.24; H130 10.01 7.26 12.71; H131 9.97 9.02 12.88; H132 6.42 9.42 12.91; H133 7.97 10.24 12.56; H134 7.68 9.56 14.15", "the path's end": "N50 4.63 7.62 8.22; Ta65 4.81 4.77 10.47; Ta66 4.83 7.62 10.51; Ta69 7.77 4.71 10.39; Ta70 7.77 7.72 10.40; Ta78 1.49 7.79 10.44; N81 4.90 6.17 11.88; N82 6.21 9.36 10.41; N93 2.96 6.18 10.21; N94 3.15 9.32 10.31; Hf97 6.70 6.24 12.84; C98 5.72 7.45 14.90; C99 4.88 6.33 14.69; C100 5.63 5.17 14.93; C101 6.94 5.56 15.31; C102 7.00 6.96 15.30; H103 5.43 8.48 14.80; H104 3.87 6.37 14.33; H105 5.27 4.15 14.85; H106 7.75 4.90 15.61; H107 7.85 7.56 15.57; C108 1.42 6.40 13.15; N109 1.61 7.66 12.46; C110 1.51 8.80 13.33; H111 1.77 6.47 14.19; H112 0.37 6.08 13.17; H113 2.01 5.61 12.67; H114 1.93 9.69 12.85; H115 0.47 9.04 13.61; H116 2.08 8.64 14.26; C117 9.35 4.47 13.12; N118 7.97 4.42 12.61; C119 7.40 3.18 13.13; H120 9.93 5.26 12.64; H121 9.38 4.64 14.20; H122 9.86 3.51 12.92; H123 7.54 3.11 14.22; H124 6.34 3.10 12.90; H125 7.91 2.30 12.70; C126 9.46 7.92 13.07; N127 8.07 8.01 12.60; C128 7.55 9.28 13.10; H129 9.51 7.79 14.16; H130 9.98 7.08 12.61; H131 10.00 8.84 12.84; H132 6.50 9.40 12.88; H133 8.11 10.13 12.65; H134 7.70 9.37 14.19"}, "notes_on_the_results": {"doubts": ["The single point of the path's start has a force of 0.14 eV/Å, where the run that made its structure had 0.02. That run had no spin, and the single point has moments.", "The single point of the saddle has a force of 0.24 eV/Å, where the run that made its structure had 0.02. That run had no spin, and the single point has moments.", "The single point of the path's end has a force of 0.10 eV/Å, where the run that made its structure had 0.03. That run had no spin, and the single point has moments."]}}, {"sort": "scission of one of its C–H bonds on the face's metal atoms", "equation": "HfCp(NMe₂)₃ → C₁₁H₂₂HfN₃* + H*, by C–H scission, on the face's metal atoms", "reacting_bonds": {"where_the_path's_search_began": "at a C bonded to three H and one N, over one Ta atom", "bonds_to_break": ["C108–H112"], "pairs_that_the_search_drew_together": ["H112–Ta73", "C108–Ta73"]}, "outcome": "One saddle was found on the path.", "doubts": ["Some of these results are doubtful; see the notes after them."], "values": [{"quantity": "barrier, from the bound molecule to the highest saddle", "eV": {"r²SCAN+rVV10": 1.13, "optB88-vdW": 1.1, "rev-vdW-DF2": 1.05, "RPBE": 1.21}, "agreement": "The slab's 3 methods with dispersion span 0.08 eV, or 7% of r²SCAN+rVV10's value."}, {"quantity": "energy of the highest saddle, from the reactants apart", "eV": {"r²SCAN+rVV10": -2.69, "optB88-vdW": -2.11, "rev-vdW-DF2": -1.79, "RPBE": 1.58}, "agreement": "The slab's 3 methods with dispersion agree on the sign, and span 0.90 eV, or 33% of r²SCAN+rVV10's value. RPBE, without dispersion, has the opposite sign to r²SCAN+rVV10."}, {"quantity": "reaction energy with all the products on the surface, from the reactants apart", "eV": {"r²SCAN+rVV10": -4.4, "optB88-vdW": -3.78, "rev-vdW-DF2": -3.35, "RPBE": -0.03}, "agreement": "The slab's 3 methods with dispersion agree on the sign, and span 1.05 eV, or 24% of r²SCAN+rVV10's value."}], "notes": ["In optB88-vdW the atoms' moments differ much from r²SCAN+rVV10's in the surface before the step, the path's start, the saddle and the path's end.", "In rev-vdW-DF2 the atoms' moments differ much from r²SCAN+rVV10's in the surface before the step, the path's start, the saddle and the path's end.", "In RPBE the atoms' moments differ much from r²SCAN+rVV10's in the surface before the step, the path's start, the saddle and the path's end."], "states": [{"state": "the saddle", "is": "a saddle", "energy_eV": -2.69, "lengths_Å": {"C108–H112": 1.61, "H112–Ta73": 1.85, "C108–Ta73": 2.47}, "imaginary_wavenumber_per_cm": 1045, "bonded_neighbours_Å": {"Ta73": "H112 1.85, N88 2.24, N92 2.24, N89 2.25, N57 2.28, N85 2.35, C108 2.47", "C108": "H113 1.09, H111 1.09, N109 1.46, Ta73 2.47", "H112": "Ta73 1.85"}, "bader_charges_e": {"Ta73": 1.87, "C108": 0.12, "H112": -0.21, "sum over the atoms from the gas": -0.69}, "moments_muB": {"cell": 0.63, "Ta73": 0.01, "C108": 0.0, "H112": 0.0}, "work_function_eV": 2.95, "dipole_e_Å": 0.58, "other_bonds_since_the_reactants": "Ta65–N127, Ta69–N109, Ta70–N118 and N81–Hf97 formed, and Ta38–N81 and Ta69–N81 parted"}, {"state": "the path's end", "is": "a minimum", "energy_eV": -4.4, "lengths_Å": {"C108–H112": 3.11, "H112–Ta73": 3.49, "C108–Ta73": 2.28}, "bonded_neighbours_Å": {"Ta73": "N92 2.18, N89 2.21, N88 2.26, N85 2.27, N57 2.29, C108 2.28", "C108": "H113 1.09, H111 1.09, N109 1.53, Ta73 2.28", "H112": "Ta76 1.79"}, "bader_charges_e": {"Ta73": 2.05, "C108": -0.09, "H112": -0.49, "sum over the atoms from the gas": -1.17}, "moments_muB": {"cell": 0.87, "Ta73": 0.01, "C108": 0.0, "H112": 0.0}, "work_function_eV": 3.16, "dipole_e_Å": 0.38, "other_bonds_since_the_reactants": "Ta65–N127, Ta69–N109, Ta70–N118, Ta76–H112 and N81–Hf97 formed, and Ta38–N81 and Ta69–N81 parted"}], "notes_on_the_results": {"doubts": ["The single point of the path's start has a force of 0.13 eV/Å, where the run that made its structure had 0.03. That run had no spin, and the single point has moments.", "The single point of the saddle has a force of 0.10 eV/Å, where the run that made its structure had 0.02. That run had no spin, and the single point has moments.", "The single point of the path's end has a force of 0.15 eV/Å, where the run that made its structure had 0.03. That run had no spin, and the single point has moments."]}}], "other_sorts_that_were_searched": [{"sort": "scission of one of its C–H bonds at the face's N", "equation": "HfCp(NMe₂)₃ → C₁₁H₂₂HfN₃* + H*, by C–H scission, with the H going to the face's N", "outcome": "The potential ranked it behind those above, so DFT didn't follow it."}, {"sort": "scission of its Hf–C₅H₅ bond", "equation": "HfCp(NMe₂)₃ → Hf(NMe₂)₃* + C₅H₅*", "outcome": "In DFT its product fell back, with no barrier."}], "rates": {"about": "Rates are by transition-state theory, from each named method's energies on r²SCAN+rVV10's structures, with a value for each temperature. The spread is the range of the methods' logarithms. rev-vdW-DF2 and optB88-vdW are close kin, so their agreement shows little. Gases are ideal, with their translation, rigid rotation, symmetry number and spin. Calculated vibrations are r²SCAN+rVV10's harmonic ones, of the whole molecule and of the surface's light atoms that it engages. A small imaginary one counts as real, and any under 50 cm⁻¹ is raised to that. Estimated vibrations come from a rule of ours, which turns a gas's rigid motions into soft vibrations and is fitted to calculated ones, so their prefactors are only typical ones. On 919 calculated states, most of them outside that fit, it misses the free energy's thermal part by 12% on average (about 13-fold in a rate at 280 °C), and by far more with bulky ligands, so it's shifted to match a like calculated state where there is one. Every site is taken to cover 0.2 nm², to match the calculated one, to ignore its neighbours and to trap each molecule that strikes it while it's empty. Desorption follows from that by detailed balance. “At once” marks a constant over kT/h, about 10¹³ s⁻¹, where this theory fails and no spread is given. A reaction's rate is how fast an unreacted site is converted for good, if that were its only reaction. A product can fall back until its by-product leaves, or until a further step uses it up, which is assumed to take a second. Only the time that a site spends unreacted is counted, so a rate can exceed that step's. An H atom that splits off an arriving molecule on a metal is assumed not to return. The rate includes the wait for a molecule, so it can't exceed the collisions, and methods that all reach that limit may still differ on the barrier. Tunnelling, other conformers and a weakly bound molecule's free gliding are left out, so the spread isn't the whole error. These are single steps on an ideal face, and not rates of growth.", "celsius": [150, 250, 350, 450], "gas_pressure_Pa": 10, "log10_collisions_with_a_site_per_second": [4.1, 4.1, 4.0, 4.0], "the_whole_molecule": {"vibrations": "calculated", "entropy_of_adsorption_J_per_mol_K_at_250_C_and_1_bar": -301, "desorption": {"log10_prefactor_per_second_at_250_C": 23.6, "arrhenius_activation_energy_eV_at_250_C": {"r²SCAN+rVV10": 3.69, "rev-vdW-DF2": 2.71, "optB88-vdW": 3.08}, "log10_rate_constant_per_second": {"r²SCAN+rVV10": [-20.4, -12.0, -6.3, -2.2], "rev-vdW-DF2": [-8.7, -2.5, 1.6, 4.6], "optB88-vdW": [-13.1, -6.1, -1.3, 2.1], "spread": [11.7, 9.5, 7.9, 6.8]}}, "log10_share_of_sites_taken_if_it_did_not_react": {"r²SCAN+rVV10": [0.0, 0.0, 0.0, 0.0], "rev-vdW-DF2": [0.0, 0.0, 0.0, -0.7], "optB88-vdW": [0.0, 0.0, 0.0, 0.0], "spread": [0.0, 0.0, 0.0, 0.7]}}, "reactions": [{"equation": "HfCp(NMe₂)₃ → Hf(C₅H₅)(NMe₂)₂* + NMe₂*", "vibrations": "calculated", "over_its_transition_state_from_the_bound_molecule": {"log10_prefactor_per_second_at_250_C": 13.3, "arrhenius_activation_energy_eV_at_250_C": {"r²SCAN+rVV10": 0.56, "rev-vdW-DF2": 0.54, "optB88-vdW": 0.5}, "log10_rate_constant_per_second": {"r²SCAN+rVV10": [6.6, 7.9, 8.7, 9.4], "rev-vdW-DF2": [6.9, 8.1, 8.9, 9.5], "optB88-vdW": [7.3, 8.5, 9.2, 9.8], "spread": [0.7, 0.6, 0.5, 0.4]}}, "log10_reverse_rate_constant_per_second": {"r²SCAN+rVV10": [0.2, 2.5, 4.2, 5.3], "rev-vdW-DF2": [0.0, 2.4, 4.0, 5.2], "optB88-vdW": [0.3, 2.6, 4.2, 5.4], "spread": [0.3, 0.2, 0.2, 0.2]}, "log10_chance_that_a_colliding_molecule_reacts_before_it_leaves": {"r²SCAN+rVV10": [0.0, 0.0, 0.0, 0.0], "rev-vdW-DF2": [0.0, 0.0, 0.0, -0.5], "optB88-vdW": [0.0, 0.0, 0.0, 0.0], "spread": [0.0, 0.0, 0.0, 0.5]}, "log10_rate_per_site_per_second_if_it_were_the_only_reaction": {"r²SCAN+rVV10": [4.1, 4.1, 3.9, 3.7], "rev-vdW-DF2": [4.1, 4.1, 4.0, 3.5], "optB88-vdW": [4.1, 4.1, 4.0, 3.9], "spread": [0.0, 0.0, 0.1, 0.4]}}, {"equation": "HfCp(NMe₂)₃ → C₁₁H₂₂HfN₃* + H*, by C–H scission, on the face's metal atoms", "vibrations": "calculated and estimated", "over_its_transition_state_from_the_bound_molecule": {"log10_prefactor_per_second_at_250_C": 13.3, "arrhenius_activation_energy_eV_at_250_C": {"r²SCAN+rVV10": 1.05, "rev-vdW-DF2": 0.97, "optB88-vdW": 1.02}, "log10_rate_constant_per_second": {"r²SCAN+rVV10": [0.8, 3.2, 4.8, 6.0], "rev-vdW-DF2": [1.7, 3.9, 5.4, 6.5], "optB88-vdW": [1.1, 3.5, 5.0, 6.2], "spread": [0.9, 0.7, 0.6, 0.5]}}, "log10_reverse_rate_constant_per_second": {"r²SCAN+rVV10": [-7.7, -3.8, -1.2, 0.7], "rev-vdW-DF2": [-6.0, -2.5, -0.1, 1.7], "optB88-vdW": [-7.2, -3.5, -0.9, 1.0], "spread": [1.7, 1.3, 1.1, 1.0]}, "log10_chance_that_a_colliding_molecule_reacts_before_it_leaves": {"r²SCAN+rVV10": [0.0, 0.0, 0.0, 0.0], "rev-vdW-DF2": [0.0, 0.0, 0.0, 0.0], "optB88-vdW": [0.0, 0.0, 0.0, 0.0], "spread": [0.0, 0.0, 0.0, 0.0]}, "log10_rate_per_site_per_second_if_it_were_the_only_reaction": {"r²SCAN+rVV10": [0.8, 3.1, 4.0, 4.0], "rev-vdW-DF2": [1.7, 3.7, 4.0, 4.0], "optB88-vdW": [1.1, 3.4, 4.0, 4.0], "spread": [0.9, 0.6, 0.0, 0.0]}}]}, "notes_on_the_results": {"doubts": ["The face has rearranged under the bound molecule, in that 2 of its Ta–N bonds parted. The binding includes that, and no barrier to it was searched for.", "The single point of the bound molecule has a force of 0.13 eV/Å, where the run that made its structure had 0.03. That run had no spin, and the single point has moments."]}, "run_times": ["placing of the adsorbate's starts, by geometry alone: 14 s on 4 vCPUs (Intel Xeon).", "relaxations with a learned potential, and not DFT, 2 runs (134 atoms): 3 to 48 s each on one shared H100.", "anneals by molecular dynamics, and relaxations with a learned potential, and not DFT, 3 runs (134 atoms): 50 to 75 s each on one shared H100.", "search for poses with the learned potential PET-MAD-S 1.6.0 and D3 (134 atoms): 1,686 s on 16 vCPUs (AMD EPYC).", "r²SCAN+rVV10 relaxation, with the learned potential PET-MAD choosing the steps, 8 runs (96 to 134 atoms): 373 to 9,753 s each on 16 vCPUs (AMD EPYC, Intel Xeon).", "r²SCAN+rVV10 single point, with a search for lower electronic states, 11 runs (96 to 134 atoms): 3,192 to 11,268 s each on 32 vCPUs (AMD EPYC, Intel Xeon).", "r²SCAN+rVV10 relaxation of a molecule in the DFT code, with the learned potential PET-MAD choosing the steps (38 atoms): 99 s on 16 vCPUs (AMD EPYC).", "r²SCAN+rVV10 single point of a molecule in the DFT code, with a search for lower electronic states (38 atoms): 65 s on 16 vCPUs (AMD EPYC).", "search for the step's paths with the learned potential PET-MAD and D3(BJ), 4 runs (134 atoms): 4,663 to 9,944 s each on 16 vCPUs (AMD EPYC).", "r²SCAN+rVV10 search for saddles and their ends in the DFT code, with the learned potential PET-MAD choosing the steps, 3 runs (134 atoms): 5,447 to 54,073 s each on 32 vCPUs (AMD EPYC, Intel Xeon).", "rev-vdW-DF2 single point of a molecule in the DFT code, with a search for lower electronic states (38 atoms): 35 s on 16 vCPUs (AMD EPYC).", "optB88-vdW single point of a molecule in the DFT code, with a search for lower electronic states (38 atoms): 25 s on 16 vCPUs (AMD EPYC).", "RPBE single point of a molecule in the DFT code, with a search for lower electronic states (38 atoms): 15 s on 16 vCPUs (AMD EPYC).", "rev-vdW-DF2 single point, with a search for lower electronic states (96 atoms): 339 s on 32 vCPUs (AMD EPYC).", "optB88-vdW single point, with a search for lower electronic states (96 atoms): 631 s on 32 vCPUs (Intel Xeon).", "RPBE single point, with a search for lower electronic states (96 atoms): 1,367 s on 32 vCPUs (Intel Xeon).", "rev-vdW-DF2 single points on 3 structures in the DFT code, with a search for lower electronic states, 2 runs (134 atoms): 1,987 to 2,842 s each on 32 vCPUs (AMD EPYC, Intel Xeon).", "optB88-vdW single points on 3 structures in the DFT code, with a search for lower electronic states, 2 runs (134 atoms): 1,581 to 1,881 s each on 32 vCPUs (AMD EPYC, Intel Xeon).", "RPBE single points on 3 structures in the DFT code, with a search for lower electronic states, 2 runs (134 atoms): 3,028 to 5,168 s each on 32 vCPUs (AMD EPYC, Intel Xeon).", "r²SCAN+rVV10 force constants by finite differences in the DFT code, 43 runs (38 to 134 atoms): 1,477 to 7,176 s each on 16 vCPUs (AMD EPYC, Intel Xeon)."]}